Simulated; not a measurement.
{"formula": "Fe3P6O20", "space_group": "C222_1", "property": "band gap", "method": {"name": "HSE06, without phonons or spin–orbit coupling", "program": "dft", "known_error": "In our tests on 44 magnetic insulators of 3d metals, HSE06 missed the measured gap, mostly an edge of absorption, by 0.7 eV on average, and was usually too wide."}, "notes": ["The least direct gap is taken within one spin.", "HSE06 can hold up moments and open a false gap in a compound that is really a metal, as many with one d electron or a mixed valence are.", "Coordinates of k are in the reciprocal axes of the conventional cell.", "The remaining notes are on the crystal's structure and ground state.", "r²SCAN+U can choose the wrong magnetic order, or give one to a crystal that really has none."], "caution": "The crystal's structure or ground state is in some doubt; see the notes after the results.", "values": {"band_gap_eV": 1.05, "gap_type": "indirect", "valence_top_at": "zone-boundary point k = (0, 1, 0)", "conduction_bottom_at": "Γ", "least_direct_gap_eV": 1.08, "least_direct_gap_at": "Γ", "sizes_of_the_largest_moments_within_atomic_spheres_μB": {"Fe": 4.13, "O": 0.12}}, "structure": {"cell": {"a": 10.139, "b": 13.308, "c": 12.197}, "sites": [["Fe", "4a", 0.1444, 0, 0], ["Fe", "4b", 0, 0.2491, 0.25], ["Fe", "4b", 0, 0.7124, 0.25], ["P", "8c", 0.057, 0.2003, 0.5158], ["P", "8c", 0.2314, 0.1295, 0.6813], ["P", "8c", 0.2408, 0.0691, 0.227], ["O", "8c", 0.019, 0.2861, 0.5936], ["O", "8c", 0.0365, 0.1118, 0.9774], ["O", "8c", 0.0781, 0.2422, 0.4033], ["O", "8c", 0.1248, 0.3562, 0.2006], ["O", "8c", 0.1305, 0.1435, 0.2148], ["O", "8c", 0.1314, 0.3914, 0.771], ["O", "8c", 0.1382, 0.1831, 0.7571], ["O", "8c", 0.1948, 0.0133, 0.683], ["O", "8c", 0.198, 0.1589, 0.5576], ["O", "8c", 0.2422, 0.4894, 0.6196]], "relaxed_in": "r²SCAN+U (U = 2.5 eV on Fe)", "starting_structure": "a calculated one from the Materials Project"}, "ground_state": {"method": "r²SCAN+U", "program": "dft", "energy_above_hull_meV_per_atom": 47, "band_gap_eV": 0.28, "magnetic_order": "ferrimagnetic", "kind_of_order_is_decided_in_this_method": false}, "notes_on_the_results": {"notes": ["Both edges belong to the minority spin.", "The remaining notes are on the crystal's structure and ground state.", "The magnetic order is undecided, since the lowest states are too close to rank with confidence."]}, "run_times": {"this_property": ["HSE06 single point with band energies (58 atoms, 8 k-points, bands at 3 k-points, spin-polarised): 2.1 min on 32 vCPUs (AMD EPYC).", "HSE06 single point with band energies (58 atoms, 8 k-points, bands at 4 k-points, spin-polarised): 1.9 min on 32 vCPUs (AMD EPYC).", "Together these used 2.1 vCPU-hours."]}}